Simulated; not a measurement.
{"conductor": "W (bcc)", "boundary": "Σ3 (112)[1-10] symmetric tilt boundary (the coherent twin)", "disorientation_deg": 60.0, "guest": "H", "series": ["The resistance that guests add to the Σ3 (112)[1-10] symmetric tilt boundary of W (bcc)", "The resistance that H adds to conductors' grain boundaries"], "method": "Landauer transmission at zero bias between two semi-infinite perfect crystals, from plane-wave PAW DFT in our DFT code, in r²SCAN, PBEsol, LAK (the meta-GGA of Lebeda, Aschebrock and Kümmel) and PBEsol+SOC (with spin–orbit coupling), all on one structure. The junction's potential comes from a slab of 40 atoms, with about 15 Å or more of each crystal, k-points that span 38 Å or more, a Gaussian smearing of 0.1 eV and no search for lower electronic states. Each crystal's potential comes from a bulk run of its own. The plane waves fade out smoothly around 510 eV in r²SCAN, 480 eV in PBEsol, 570 eV in LAK and 480 eV in PBEsol+SOC. The conductance per area, G, is averaged over the electrons' energies at 300 K, with the atoms at rest, and is summed over 3,012 inequivalent k-points in r²SCAN, which the program refined. With G₁ and G₂ the perfect crystals' ballistic conductances, the specific resistance is 1/G − (1/G₁ + 1/G₂)/2, a formula that takes the arriving electrons' directions to be randomised. 1 fΩ m² is 10⁻¹⁵ Ω m². Those sizes and methods are of the cell with 8.13 guests per nm². The clean boundary has the same cutoffs, in its own repeat.", "structure_found_by": "The clean boundary is flat, ordered and at 0 K. 3,727 trials on interatomic potentials, ranked by the learned potential PET-MAD, proposed its forms. r²SCAN relaxed the best in a periodic bicrystal, whose boundaries are about 13 Å apart, and this is the lowest that ended soundly, or the simplest that ties with it. It was then set between two perfect crystals at r²SCAN's lattice, which were held at the offset of that bicrystal's grains, and r²SCAN relaxed the 19 Å between them again, in a slab with about 7 Å or more of each. At 1.36 guests per nm², a learned potential proposed the guest's sites, r²SCAN relaxed 7 of them, and the lowest sound one was taken. Each denser cell starts from that site in a smaller repeat, with no new search, so it needn't be the lowest form at its coverage, and whether it would form wasn't calculated. Every cell was relaxed as a bicrystal with guests at one of its two boundaries, whose grains could part and slide, and then between perfect crystals as the clean one was. The guests are an ordered array, and not a random one. The dilute guest had no moment over 0.1 μB, so no cell has spin.", "tests": "On 15 ordered grain boundaries in 11 conductors, 25 Å of each crystal in the slab changed the resistance by at most 0.5%. Relaxing a region about 10 Å thicker around each of those boundaries changed its resistance by at most 2%. As a second code, SIESTA with TBtrans repeated 200 of our smaller ordered boundaries in PBEsol, on the same structures and by the same formula. Of those, 95 had a guest, and 183 were drawn at random. It gave no result on 2 more. Our DFT code's whole resistance differed from SIESTA's by a median 1.3%, and by at most 20%. In seven null tests, in which the guest was the host's own atom in a shaken supercell, the resistance came within 1.5% of the clean boundary's, and our margin for a real change is twice that. Without the refined run, what the guests add in the main method moved by a median 0.2% of the clean boundary's resistance, and by at most 3%, in 51 cells of 19 cases. A null test at copper's coherent twin was then 3.6% off, so without that run the margin is 7% at a boundary that reflects under a tenth.", "lab_check": "We found no usable measurement of what a known amount of an impurity adds to a boundary's resistance. On elemental metals' clean boundaries this method missed its lab check, as in earlier studies, since real polycrystals resisted up to several times as much.", "the_dilute_site": {"about": "In r²SCAN, PBEsol and RPBE, on r²SCAN's structures, scaled to each method's lattice, at a fixed length and at 0 K. A negative energy favours the boundary over the guest's lowest site in the bulk. In 20 tests, twice the area moved such an energy by about 0.04 eV on average (3 to 6% of the mean size), and by 0.2 eV at most. The lab check above isn't of these energies.", "sort": "an added atom", "distance_from_the_boundary's_plane_A": 0.0, "segregation_energy_eV": {"r²SCAN": -0.65, "PBEsol": -0.67, "RPBE": -0.61}}, "by_coverage": [{"guests_per_nm2": 1.36, "guests'_spacing_along_their_rows_and_between_those_A": [9.0, 8.2], "doubts": ["Some of these results are doubtful; see the notes after them."], "results": {"r²SCAN": {"specific_resistance_fOhm_m2": 0.984, "conductance_per_fOhm_m2": 0.4591, "perfect_crystal's_ballistic_conductance_per_fOhm_m2": 0.837, "percent_of_channels_reflected": 45.2, "program's_estimate_of_the_k_sum's_error_in_the_conductance_percent": 0.7}, "PBEsol": {"specific_resistance_fOhm_m2": 0.955, "conductance_per_fOhm_m2": 0.49, "perfect_crystal's_ballistic_conductance_per_fOhm_m2": 0.921, "percent_of_channels_reflected": 46.8, "program's_estimate_of_the_k_sum's_error_in_the_conductance_percent": 0.8}, "LAK": {"specific_resistance_fOhm_m2": 1.09, "conductance_per_fOhm_m2": 0.4075, "perfect_crystal's_ballistic_conductance_per_fOhm_m2": 0.731, "percent_of_channels_reflected": 44.3, "program's_estimate_of_the_k_sum's_error_in_the_conductance_percent": 0.6}, "PBEsol+SOC": {"specific_resistance_fOhm_m2": 1.18, "conductance_per_fOhm_m2": 0.4071, "perfect_crystal's_ballistic_conductance_per_fOhm_m2": 0.781, "percent_of_channels_reflected": 47.9, "program's_estimate_of_the_k_sum's_error_in_the_conductance_percent": 0.9}}, "clean_boundary's_specific_resistance_fOhm_m2": {"r²SCAN": 0.995, "PBEsol": 0.964, "LAK": 1.11, "PBEsol+SOC": 1.19}, "added_resistance_fOhm_m2": {"r²SCAN": -0.011, "PBEsol": -0.009, "LAK": -0.02, "PBEsol+SOC": -0.01}, "added_as_percent_of_the_clean": {"r²SCAN": -1, "PBEsol": -1, "LAK": -2, "PBEsol+SOC": -1}, "agreement": "The change is within our margin of 3% in every method.", "in_r²SCAN": {"guest's_neighbours_within_1.25_times_its_shortest_bonds_A": {"W": [1.96, 1.96, 2.03, 2.03, 2.06]}, "widening_over_the_clean_boundary_A": 0.02, "grains'_slide_from_the_start_A": 0.0, "largest_change_in_a_distance_under_3.5_A_from_the_start_A": 0.01, "guest's_Bader_charge_e": -0.49}, "notes_on_the_results": {"doubts": ["In r²SCAN and PBEsol and LAK and PBEsol+SOC this cell or the clean one lacks the second, refined self-consistent run, so their difference is less sure.", "In the transmission's longer slab r²SCAN leaves a force of 0.10 eV/Å on a relaxed atom."]}}, {"guests_per_nm2": 2.71, "guests'_spacing_along_their_rows_and_between_those_A": [5.3, 7.0], "doubts": ["Some of these results are doubtful; see the notes after them."], "results": {"r²SCAN": {"specific_resistance_fOhm_m2": 0.987, "conductance_per_fOhm_m2": 0.4584, "perfect_crystal's_ballistic_conductance_per_fOhm_m2": 0.837, "percent_of_channels_reflected": 45.3, "program's_estimate_of_the_k_sum's_error_in_the_conductance_percent": 0.6}, "PBEsol": {"specific_resistance_fOhm_m2": 0.956, "conductance_per_fOhm_m2": 0.4897, "perfect_crystal's_ballistic_conductance_per_fOhm_m2": 0.921, "percent_of_channels_reflected": 46.8, "program's_estimate_of_the_k_sum's_error_in_the_conductance_percent": 0.6}, "LAK": {"specific_resistance_fOhm_m2": 1.08, "conductance_per_fOhm_m2": 0.408, "perfect_crystal's_ballistic_conductance_per_fOhm_m2": 0.732, "percent_of_channels_reflected": 44.2, "program's_estimate_of_the_k_sum's_error_in_the_conductance_percent": 0.6}, "PBEsol+SOC": {"specific_resistance_fOhm_m2": 1.21, "conductance_per_fOhm_m2": 0.4015, "perfect_crystal's_ballistic_conductance_per_fOhm_m2": 0.781, "percent_of_channels_reflected": 48.6, "program's_estimate_of_the_k_sum's_error_in_the_conductance_percent": 0.8}}, "clean_boundary's_specific_resistance_fOhm_m2": {"r²SCAN": 0.995, "PBEsol": 0.964, "LAK": 1.11, "PBEsol+SOC": 1.19}, "added_resistance_fOhm_m2": {"r²SCAN": -0.008, "PBEsol": -0.008, "LAK": -0.02, "PBEsol+SOC": 0.02}, "added_as_percent_of_the_clean": {"r²SCAN": -1, "PBEsol": -1, "LAK": -2, "PBEsol+SOC": 2}, "agreement": "The change is within our margin of 3% in every method.", "in_r²SCAN": {"guest's_neighbours_within_1.25_times_its_shortest_bonds_A": {"W": [1.96, 1.96, 2.03, 2.03, 2.05]}, "widening_over_the_clean_boundary_A": 0.03, "grains'_slide_from_the_start_A": 0.01, "largest_change_in_a_distance_under_3.5_A_from_the_start_A": 0.06, "guest's_Bader_charge_e": -0.49}, "notes_on_the_results": {"doubts": ["In r²SCAN and PBEsol and LAK and PBEsol+SOC this cell or the clean one lacks the second, refined self-consistent run, so their difference is less sure."]}}, {"guests_per_nm2": 8.13, "guests'_spacing_along_their_rows_and_between_those_A": [2.7, 4.5], "doubts": ["Some of these results are doubtful; see the notes after them."], "results": {"r²SCAN": {"specific_resistance_fOhm_m2": 1.05, "conductance_per_fOhm_m2": 0.445, "perfect_crystal's_ballistic_conductance_per_fOhm_m2": 0.838, "percent_of_channels_reflected": 46.9, "program's_estimate_of_the_k_sum's_error_in_the_conductance_percent": 0.6}, "PBEsol": {"specific_resistance_fOhm_m2": 1.02, "conductance_per_fOhm_m2": 0.4755, "perfect_crystal's_ballistic_conductance_per_fOhm_m2": 0.92, "percent_of_channels_reflected": 48.3, "program's_estimate_of_the_k_sum's_error_in_the_conductance_percent": 0.7}, "LAK": {"specific_resistance_fOhm_m2": 1.13, "conductance_per_fOhm_m2": 0.4001, "perfect_crystal's_ballistic_conductance_per_fOhm_m2": 0.732, "percent_of_channels_reflected": 45.3, "program's_estimate_of_the_k_sum's_error_in_the_conductance_percent": 0.6}, "PBEsol+SOC": {"specific_resistance_fOhm_m2": 1.2, "conductance_per_fOhm_m2": 0.4026, "perfect_crystal's_ballistic_conductance_per_fOhm_m2": 0.781, "percent_of_channels_reflected": 48.4, "program's_estimate_of_the_k_sum's_error_in_the_conductance_percent": 0.6}}, "clean_boundary's_specific_resistance_fOhm_m2": {"r²SCAN": 0.995, "PBEsol": 0.964, "LAK": 1.11, "PBEsol+SOC": 1.19}, "added_resistance_fOhm_m2": {"r²SCAN": 0.058, "PBEsol": 0.053, "LAK": 0.03, "PBEsol+SOC": 0.01}, "added_as_percent_of_the_clean": {"r²SCAN": 6, "PBEsol": 5, "LAK": 2, "PBEsol+SOC": 1}, "agreement": "The change is within our margin of 3% in some of the methods.", "in_r²SCAN": {"guest's_neighbours_within_1.25_times_its_shortest_bonds_A": {"W": [1.98, 1.98, 2.03, 2.03, 2.03]}, "widening_over_the_clean_boundary_A": 0.09, "grains'_slide_from_the_start_A": 0.01, "largest_change_in_a_distance_under_3.5_A_from_the_start_A": 0.05, "guest's_Bader_charge_e": -0.48}, "notes_on_the_results": {"doubts": ["In r²SCAN and PBEsol and LAK and PBEsol+SOC this cell or the clean one lacks the second, refined self-consistent run, so their difference is less sure."]}}], "the_boundary": {"about": "In r²SCAN, for the clean boundary in the periodic bicrystal. A bond joins atoms within 3.83 Å. An atom is disturbed if its neighbours lie, as a root mean square, over a tenth of the shortest bond from their places in either grain.", "lattice_constants_A": [3.169, 3.169, 3.169], "energy_J_m2": 0.831, "excess_volume_A3_per_A2": 0.09, "repeat's_area_A2": 12.3, "the_boundary's_plane_is": "a mirror", "disturbed_atoms_per_nm2": 24.4, "net_bonds_missing_per_nm2": 8.1, "shortest_distances_A": {"bicrystal": {"W–W": 2.72}, "bulk": {"W–W": 2.74}}}, "structure_at_8.13_guests_per_nm2": {"guest's_place_among_the_atoms_between_counted_from_0": 8, "repeat_in_the_plane_A": [[4.4816, 0.0, 0.0], [0.0, 2.7444, 0.0]], "lower_crystal": {"fills_the_heights_below_A": 3.284, "vectors_A": [[0.0, 2.7444, 0.0], [-4.4816, 0.0, 0.0], [2.2408, -0.9148, 1.2937]], "atoms_A": [["W", 2.239, 1.375, 6.518]]}, "atoms_between_A": [["W", 2.239, 0.468, 3.928], ["W", -0.002, 2.293, 5.223], ["W", 2.239, 1.382, 6.513], ["W", -0.002, 0.469, 7.815], ["W", 2.238, 2.305, 9.096], ["W", -0.001, 1.39, 10.408], ["W", 2.233, 0.485, 11.642], ["W", 0.01, 2.237, 13.08], ["H", 2.492, 1.892, 13.08], ["W", 2.233, 0.485, 14.517], ["W", -0.001, 1.389, 15.751], ["W", 2.238, 2.305, 17.063], ["W", -0.002, 0.468, 18.344], ["W", 2.239, 1.381, 19.646], ["W", -0.002, 2.292, 20.936], ["W", 2.239, 0.467, 22.232]], "upper_crystal": {"fills_the_heights_above_A": 22.875, "vectors_A": [[0.0, -2.7444, 0.0], [4.4816, 0.0, 0.0], [-2.2408, 0.9148, 1.2937]], "atoms_A": [["W", 2.239, 1.374, 19.641]]}}, "run_times": ["r²SCAN relaxation between two leads, in our DFT code, 2 runs (25 to 26 atoms): 31 to 160 s each on 16 vCPUs (AMD EPYC, Intel Xeon).", "r²SCAN relaxation of a bicrystal and its third vector, in our DFT code, 2 runs (120 to 121 atoms): 78 to 252 s each on 32 vCPUs (AMD EPYC, Intel Xeon).", "r²SCAN relaxation between two leads, in our DFT code, 2 runs (76 to 151 atoms): 158 to 250 s each on 32 vCPUs (AMD EPYC).", "r²SCAN transmission in our DFT code, 2 runs (118 to 235 atoms): 3,449 to 17,408 s each on 32 vCPUs (Intel Xeon).", "PBEsol transmission in our DFT code, 2 runs (118 to 235 atoms): 2,306 to 22,917 s each on 32 vCPUs (Intel Xeon).", "transmission in our DFT code, with no result as it passed its time limit: 36,004 s on 32 vCPUs (Intel Xeon).", "LAK transmission in our DFT code (235 atoms): 684 s on one H100.", "transmission in our DFT code, with no result as it passed its time limit: 7,204 s on one H100.", "PBEsol+SOC transmission in our DFT code, in which at least one calculation stopped for want of memory: 257 s on 32 vCPUs (AMD EPYC).", "PBEsol+SOC transmission in our DFT code, 2 runs (118 to 235 atoms): 1,088 to 7,300 s each on one H100.", "r²SCAN transmission in our DFT code, 2 runs (39 to 40 atoms): 509 to 1,886 s each on 16 vCPUs (Intel Xeon).", "PBEsol transmission in our DFT code, 2 runs (39 to 40 atoms): 744 to 1,629 s each on 16 vCPUs (Intel Xeon).", "LAK transmission in our DFT code, 2 runs (39 to 40 atoms): 623 to 2,579 s each on 16 vCPUs (AMD EPYC 9755, Intel Xeon).", "PBEsol+SOC transmission in our DFT code, 2 runs (39 to 40 atoms): 2,164 to 4,101 s each on 32 vCPUs (AMD EPYC, Intel Xeon).", "r²SCAN relaxation of a bicrystal and its third vector, in our DFT code, 4 runs (20 to 61 atoms): 20 to 204 s each on 16 vCPUs (Intel Xeon).", "LAK transmission in our DFT code (118 atoms): 7,117 s on 32 vCPUs (Intel Xeon)."]}